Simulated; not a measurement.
{"formula": "Sc11Pd4Zn9", "space_group": "Cmmm", "property": "relaxed structure and formation energy", "method": {"name": "r²SCAN", "program": "dft", "known_error": "On alloys and other crystals with few anions or none in our tests, it missed measured formation enthalpies by 0.05 eV per atom and volumes by 1.5% on average. Its competing phases and elements may have used any of our builds. Put on one zero, their energies agreed within 0.13 meV per atom in nine of ten, but about one magnetic run in fifty ended in another state."}, "notes": ["A learned potential took the relaxation's first steps, and DFT finished it. No distortion of lower symmetry was looked for, except any that an order of spins or orbitals brings, so the crystal may be unstable against one.", "The hull is built from a list of measured and predicted phases of these elements, in the same method. Most of those were relaxed by a learned potential and then loosely by DFT, which in a few left the potential's cell as it was.", "In our tests the cohesive energies of 22 transition metals missed by 0.4 eV per atom on average, and a compound carries its elements' errors in proportion.", "The states at the Fermi level are averaged over about 0.1 eV.", "A label such as Sc1 counts that element's sites, in the structure's order.", "The formation energy is relative to hcp Sc (ferromagnetic in r²SCAN, unlike the real metal; the moments lower that metal by about 40 meV per Sc atom), fcc Pd (ferromagnetic in r²SCAN, unlike the real metal; the moments lower that metal by about 10 meV per Pd atom) and hcp Zn.", "Our list of phases has no other structure of this formula, so none was compared."], "structure": {"cell": {"a": 13.246, "b": 19.697, "c": 3.358}, "sites": [["Sc", "2a", 0, 0, 0], ["Sc", "4g", 0.2649, 0, 0], ["Sc", "4i", 0, 0.1688, 0], ["Sc", "4i", 0, 0.3572, 0], ["Sc", "8p", 0.2415, 0.1712, 0], ["Pd", "8q", 0.1487, 0.4071, 0.5], ["Zn", "2c", 0.5, 0, 0.5], ["Zn", "8q", 0.1092, 0.261, 0.5], ["Zn", "8q", 0.1288, 0.0794, 0.5]], "relaxed_in": "r²SCAN", "before_relaxation": {"source": "a calculated one from the Alexandria database", "space_group": "Cmmm", "cell": {"a": 13.351, "b": 19.766, "c": 3.383}, "sites": [["Sc", "2a", 0, 0, 0], ["Sc", "4g", 0.2636, 0, 0], ["Sc", "4i", 0, 0.1694, 0], ["Sc", "4i", 0, 0.3577, 0], ["Sc", "8p", 0.2413, 0.1714, 0], ["Pd", "8q", 0.1495, 0.407, 0.5], ["Zn", "2c", 0.5, 0, 0.5], ["Zn", "8q", 0.1095, 0.2608, 0.5], ["Zn", "8q", 0.1281, 0.0803, 0.5]]}}, "values": {"formation_energy_eV_per_atom": -0.558, "energy_above_hull_meV_per_atom": 19, "cohesive_energy_eV_per_atom": 3.64, "band_gap_eV": 0.0, "states_at_fermi_level_per_eV_per_atom": 0.64, "unenhanced_sommerfeld_coefficient_mJ_per_K2_per_mol_of_atoms": 1.51, "density_g_per_cm3": 5.72, "volume_Å3_per_atom": 18.25, "magnetic_order": "none", "dimensions_of_bonding": 3, "is_polar": false, "nearest_neighbours_Å": {"Pd–Zn": 2.69, "Sc–Pd": 2.7, "Sc–Zn": 2.86}, "neighbours": {"Sc1": "8 Zn at 2.86 Å and 6 Sc (2 at 3.32, 2 at 3.36 and 2 at 3.51 Å)", "Sc2": "4 Pd at 2.73 Å, 4 Zn at 2.92 Å and 5 Sc (2 at 3.36, 2 at 3.39 and 1 at 3.51 Å)", "Sc3": "8 Zn (4 at 2.87 and 4 at 2.97 Å) and 5 Sc (2 at 3.20, 1 at 3.32 and 2 at 3.36 Å)", "Sc4": "4 Pd at 2.77 Å, 6 Zn (4 at 2.92 and 2 at 3.28 Å) and 4 Sc (2 at 3.36 and 2 at 3.47 Å)", "Sc5": "2 Pd at 2.70 Å, 6 Zn (2 at 2.88, 2 at 2.92 and 2 at 3.00 Å) and 6 Sc at 3.11 to 3.47 Å", "Pd": "3 Zn (1 at 2.69, 1 at 2.92 and 1 at 2.96 Å) and 6 Sc (2 at 2.70, 2 at 2.73 and 2 at 2.77 Å)", "Zn1": "4 Pd at 2.69 Å and 4 Sc at 3.28 Å", "Zn2 and Zn3": "8 Sc at 2.86 to 3.00 Å, 1 Zn at 2.89 to 3.13 Å and 1 Pd at 2.92 to 2.96 Å"}, "shortest_distances_of_other_pairs_Å": {"Pd–Pd": 3.36}, "lowest_mixture_of_other_formulas": [{"formula": "Sc4PdZn3", "space_group": "P4/mmm", "share_of_atoms": 0.4, "formation_energy_eV_per_atom": -0.535, "structure_is_from": "Alexandria"}, {"formula": "Sc3Pd2Zn", "space_group": "P4/mmm", "share_of_atoms": 0.35, "formation_energy_eV_per_atom": -0.746, "structure_is_from": "OQMD"}, {"formula": "ScZn2", "space_group": "P6/mmm", "share_of_atoms": 0.25, "formation_energy_eV_per_atom": -0.407, "structure_is_by_analogy": true}], "energy_above_that_mixture_meV_per_atom": 19}, "notes_on_the_results": {"notes": ["No lower state came from starting with parallel or opposed spins."]}, "run_times": {"relaxation_and_ground_state": ["The learned potential PET-MAD, first guess at the structure, which DFT may not use (24 atoms): 13 s on 4 vCPUs (Intel Xeon).", "r²SCAN single point (24 atoms, 24 k-points, spin-polarised): 28 s on 4 vCPUs (AMD EPYC).", "r²SCAN single point, 14 runs: from 6 s (24 atoms, 99 k-points, light settings) to 57 s (48 atoms, 56 k-points, spin-polarised, light settings) on 16 vCPUs, summing to 5.7 min.", "r²SCAN relaxation, 2 runs (24 atoms): 18 s (216 k-points, 4 steps) and 20 s (108 k-points, 6 steps) on 16 vCPUs (AMD EPYC).", "r²SCAN single point with band energies (24 atoms, 108 k-points, bands at 120 k-points): 47 s on 16 vCPUs (AMD EPYC).", "Together these used 1.9 vCPU-hours."]}}